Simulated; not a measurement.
{"formula": "Zr2Ni4GaSb", "space_group": "P-3m1", "property": "electric field gradients and quadrupole couplings", "method": {"name": "r²SCAN", "program": "our DFT code", "known_error": "In our tests on 74 crystals, 83 quadrupole couplings of various elements lay typically 10% from the measured ones, and within 25% four times in five, though small ones can be far off."}, "notes": ["The gradients are for atoms at rest. Vzz is the tensor's principal value of largest size. A coupling is the size of eQVzz/h, for the isotope's tabulated quadrupole moment Q (Stone, IAEA, INDC(NDS)-0833, 2021). A site's number counts its element's sites in the structure's order.", "Spin–orbit coupling is left out, which can move the gradients at and beside Sb. In our tests it moved some heavy elements' by next to nothing, and Bi's in Bi₂Se₃ by over half."], "caution": "Some of these results are doubtful; see the notes after them.", "values": {"sites": {"Zr": {"Vzz_1e21_V_per_m2": -3.89, "asymmetry": 0.0, "isotope": "91Zr", "quadrupole_coupling_size_MHz": 16.5, "highest_NQR_line_MHz": 4.96}, "Ni1": {"Vzz_1e21_V_per_m2": -2.92, "asymmetry": 0.0, "isotope": "61Ni", "quadrupole_coupling_size_MHz": 11.5, "highest_NQR_line_MHz": 5.73}, "Ni2": {"Vzz_1e21_V_per_m2": -1.76, "asymmetry": 0.0, "isotope": "61Ni", "quadrupole_coupling_size_MHz": 6.89, "highest_NQR_line_MHz": 3.44}, "Ga": {"Vzz_1e21_V_per_m2": 12.3, "asymmetry": 0.0, "isotope": "69Ga", "quadrupole_coupling_size_MHz": 51.0, "highest_NQR_line_MHz": 25.5}, "Sb": {"Vzz_1e21_V_per_m2": 7.48, "asymmetry": 0.0, "Vzz_axis": "along c", "isotope": "121Sb", "quadrupole_coupling_size_MHz": 98.2, "highest_NQR_line_MHz": 29.5}}}, "structure": {"cell": {"a": 4.131, "c": 8.188}, "sites": [["Zr", "2d", "1/3", "2/3", 0.2412], ["Ni", "2d", "1/3", "2/3", 0.6011], ["Ni", "2d", "1/3", "2/3", 0.92], ["Ga", "1a", 0, 0, 0], ["Sb", "1b", 0, 0, 0.5]], "relaxed_in": "r²SCAN", "starting_structure": "a calculated one from the Open Quantum Materials Database"}, "ground_state": {"method": "r²SCAN", "program": "our DFT code", "energy_above_hull_meV_per_atom": 24, "magnetic_order": "none"}, "notes_on_the_results": {"notes": ["By Löwdin's projections, Sb's p orbital along the axis of Vzz holds 1.24 electrons, and the two across it 1.30 each on average. These counts move charge from anions to cations, so they compare only between sites with like neighbours, and to about 0.03 electron. In our tests an imbalance of under 0.2 electron followed the gradient poorly.", "The gradient at Ni1 and Ni2 is less sure than the known error says. In our repeats of gradients over 0.3 × 10²¹ V/m² that passed our other checks, our DFT code's and VASP's sizes differed by over a quarter at 17 of 48 sites of Ni and 12 of 44 of Ir, against 4% of all others.", "At Zr, Ni1, Ni2 and Ga, a coarser mesh of k-points may change the gradient by up to a quarter, or by 0.04 × 10²¹ V/m² where it is small."]}, "run_times": {"this_property": ["Our DFT code, r²SCAN single point with electric field gradients, 2 runs (8 atoms): 17 s (1,944 k-points) and 28 s (4,000 k-points) on 16 vCPUs (AMD EPYC).", "Our DFT code, r²SCAN single point (8 atoms, 882 k-points): 39 s on 4 vCPUs (AMD EPYC).", "Together these used 15 vCPU-minutes."]}}